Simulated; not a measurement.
{"formula": "BaZn2", "space_group": "C2/c", "property": "electric field gradients and quadrupole couplings", "method": {"name": "r²SCAN", "program": "dft", "known_error": "In our tests on 74 crystals, 83 quadrupole couplings of various elements lay typically 10% from the measured ones, and within 25% four times in five, though small ones can be far off."}, "notes": ["The gradients are for atoms at rest. Vzz is the tensor's principal value of largest size. A coupling is the size of eQVzz/h, for the isotope's tabulated quadrupole moment Q (Stone, IAEA, INDC(NDS)-0833, 2021)."], "caution": "Some of these results are doubtful; see the notes after them.", "values": {"sites": {"Ba": {"Vzz_1e21_V_per_m2": 3.63, "asymmetry": 0.13, "isotope": "137Ba", "quadrupole_coupling_size_MHz": 20.7, "highest_NQR_line_MHz": 10.4}, "Zn": {"Vzz_1e21_V_per_m2": -2.38, "asymmetry": 0.66, "Vzz_axis": "at 17° to its shortest bond (to Zn)", "isotope": "67Zn", "quadrupole_coupling_size_MHz": 7.01, "highest_NQR_line_MHz": 1.96}}}, "structure": {"cell": {"a": 9.52, "b": 7.549, "c": 5.049, "beta": 121.59}, "sites": [["Ba", "4e", 0, 0.1859, 0.25], ["Zn", "8f", 0.1665, 0.4046, 0.9159]], "relaxed_in": "r²SCAN", "starting_structure": "a calculated one from the Materials Project"}, "ground_state": {"method": "r²SCAN", "program": "dft", "energy_above_hull_meV_per_atom": 25, "magnetic_order": "none"}, "notes_on_the_results": {"notes": ["At Ba, a coarser mesh of k-points may change the gradient by up to a quarter, or by 0.04 × 10²¹ V/m² where it is small.", "The remaining notes are on the crystal's structure and ground state.", "The crystal's structure is within 0.1 Å of space group Imma."]}, "run_times": {"this_property": ["r²SCAN single point with electric field gradients, 2 runs (6 atoms): 8 s (1,215 k-points) and 20 s (2,592 k-points) on 16 vCPUs (AMD EPYC)."]}}